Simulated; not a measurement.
{"formula": "InSiO3", "space_group": "P-31m", "property": "large polarons", "method": {"name": "r²SCAN, by Fröhlich's model and Feynman's solution of it, from the band masses, the Born charges and the vibrations at Γ", "program": "dft", "known_error": "In our tests on six simple semiconductors and halides, the electrons' coupling lay within 20% of the value that follows from measurements in five (listed by Devreese, arXiv:cond-mat/0004497) and was half of it in CuCl (whose measured phonon we took from memory), and holes, edges of d or f bands and compounds of Pb, Bi or Po weren't tested."}, "notes": ["Spin–orbit coupling is left out. Where an edge is made of the levels of In, other than s levels, it can change that carrier's mass severalfold, and the other values change with the mass.", "Masses are in electron masses, at the polar phonons' energy from each band edge, and α is the Fröhlich coupling. The model leaves out short-range forces, which can trap a carrier whatever its α.", "The remaining notes are on the crystal's structure and ground state.", "The gap in r²SCAN is typically 20 to 30% too narrow, by our tests."], "values": {"electron_frohlich_coupling": 1.37, "electron_polaron_binding_meV": 107, "electron_polaron_mass_m_e": 0.51, "hole_frohlich_coupling": 2.15, "hole_polaron_binding_meV": 175, "hole_polaron_mass_m_e": 1.3, "mean_longitudinal_polar_phonon_meV": 76}, "structure": {"cell": {"a": 4.75, "c": 6.827}, "sites": [["In", "2e", 0, 0, 0.3007], ["Si", "2c", "1/3", "2/3", 0], ["O", "6k", 0.379, 0, 0.1437]], "relaxed_in": "r²SCAN", "starting_structure": "a calculated one from the Alexandria database"}, "ground_state": {"method": "r²SCAN", "program": "dft", "energy_above_hull_meV_per_atom": 74, "magnetic_order": "none"}, "notes_on_the_results": {"notes": ["ε∞ is 3.58 and ε₀ is 8.14, and 1/ε∞ − 1/ε₀, as a mean over directions, is 0.157. The longitudinal polar modes that screen most lie between 29 and 112 meV. One mean stands for them only roughly.", "Electrons, at A: the conductivity mass is 0.39, and α uses ⟨√m⟩² = 0.39. Summed over the polar modes, α is 1.37, and with a mean phonon of 77 meV the length √(ħ/2mω) is 11.2 Å. The polaron is bound by 107 meV, and its mass is 0.51.", "Holes, at A: the conductivity mass is 0.69, and α uses ⟨√m⟩² = 0.97. Summed over the polar modes, α is 2.15, and with a mean phonon of 79 meV the length √(ħ/2mω) is 7.1 Å. The polaron is bound by 175 meV, and its mass is 1.3. With the band's anisotropy, the coupling adds to the polaron's mass, to first order, as α = 3.27 would in a round band. By direction and band, the masses run from about 0.22 to 2.8 or more, so one mass stands for them only roughly. The band is no ellipsoid, and by a rough estimate its warping could change the polaron's mass by a tenth to a fifth.", "Each band within 0.12 eV of an edge is calculated out to 0.4 Å⁻¹ from it, and interpolated smoothly between the calculated directions. The conductivity mass is from the carriers' mean squared speed in those bands, by Boltzmann's weights. Their kT is set to two fifths of the phonons' energy, so that a parabolic band's current would be carried at that energy.", "For the coupling and the range of masses, a band is taken as a parabola in each direction, which understates α and the polaron's mass where it flattens further out. Where it doesn't reach the phonons' energy, the parabola is fitted where it comes nearest to that, and is rough. In the coupling, a split-off band counts by its Boltzmann factor at 300 K, or is left out if it's over 0.04 eV away and flat in some direction. A polaron's mass is the conductivity mass times the factor that Feynman's whole solution gives for the ellipsoid that best fits its band.", "The remaining notes are on the crystal's structure and ground state.", "The crystal's relaxation began in space group P-1 with 10 atoms in the primitive cell, and ended within 0.03 Å of the higher symmetry of space group P-31m."]}, "run_times": {"this_property": ["r²SCAN DFPT Γ-point phonons, permittivity and Born charges with their ground state (10 atoms, 75 k-points, further k-points of its own for the field's response): 18 s on 16 vCPUs (AMD EPYC).", "r²SCAN single point with band energies (10 atoms, 75 k-points, bands at 98 k-points): 14 s on 4 vCPUs (AMD EPYC).", "Together these used 5.7 vCPU-minutes."]}}